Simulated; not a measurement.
{"formula": "Na2CdGe2Se6", "space_group": "Cc", "property": "the gap, split-off energies, and Rashba and valley splittings of an insulator", "method": {"name": "a study of the band edges with spin–orbit coupling, starting from the crystal as relaxed in r²SCAN+rVV10", "program": "dft", "settings": {"functional": "r2SCAN"}, "run_in": "r²SCAN with spin–orbit coupling", "as_run": ["The DFT code calculated the crystal again in r²SCAN with spin–orbit coupling, self-consistently and with no atom moved."], "in_general": "The DFT code finds the band edges self-consistently with spin–orbit coupling, on the ground state's structure. A Rashba or other linear coefficient is half the slope at which the spins' branches part, from where time reversal joins them. In r²SCAN, split-off energies lie typically 5% under the measurements in Carrier and Wei (arXiv:cond-mat/0403409). One giant Rashba splitting matches Sakano's photoemission (arXiv:1205.3005). The gaps are too narrow. The DFT code gives the levels and spins. Our own scripts take their differences and slopes, and take the crystal field out of a split-off energy by Hopfield's model."}, "notes": ["The DFT code calculated the crystal again in r²SCAN with spin–orbit coupling, self-consistently and with no atom moved."], "values": {"band_gap_with_spin–orbit_coupling_in_r²SCAN_in_eV": 1.88, "split-off_energy_of_the_valence_edge_in_r²SCAN_in_eV": null, "spin_splitting_at_the_valence_edge_in_r²SCAN_in_meV": 4, "linear_coefficient_of_the_valence_edge's_spin_splitting_in_r²SCAN_in_eV_Å": 0.11, "share_of_Rashba's_pattern_in_the_valence_edge's_spins_in_r²SCAN_in_%": 100, "share_of_the_valence_edge's_spins_on_one_axis_in_r²SCAN_in_%": 52, "overall_share_of_the_valence_edge's_spins_on_one_axis_in_r²SCAN_in_%": 51, "split-off_energy_of_the_conduction_edge_in_r²SCAN_in_eV": null, "spin_splitting_at_the_conduction_edge_in_r²SCAN_in_meV": 10, "linear_coefficient_of_the_conduction_edge's_spin_splitting_in_r²SCAN_in_eV_Å": null, "share_of_Rashba's_pattern_in_the_conduction_edge's_spins_in_r²SCAN_in_%": null, "share_of_the_conduction_edge's_spins_on_one_axis_in_r²SCAN_in_%": null, "overall_share_of_the_conduction_edge's_spins_on_one_axis_in_r²SCAN_in_%": null, "valley_splitting_of_the_valence_edge_in_r²SCAN_in_meV": 0}, "structure": {"cell": {"a": 7.542, "b": 13.22, "c": 12.11, "beta": 98.49}, "sites": [["Na", "4a", 0, 0.0042, 0], ["Na", "4a", 0.1095, 0.3009, 0.633], ["Cd", "4a", 0.1692, 0.2515, 0.2906], ["Ge", "4a", 0.0483, 0.3599, 0.0106], ["Ge", "4a", 0.3589, 0.0228, 0.7623], ["Se", "4a", 0.0892, 0.0581, 0.2732], ["Se", "4a", 0.1279, 0.4333, 0.8438], ["Se", "4a", 0.3158, 0.3449, 0.1322], ["Se", "4a", 0.3433, 0.1884, 0.8182], ["Se", "4a", 0.3755, 0.2865, 0.4835], ["Se", "4a", 0.3898, 0.0034, 0.0697]], "relaxed_in": "r²SCAN+rVV10", "starting_structure": "a measured one from the Crystallography Open Database"}, "notes_on_the_results": {"notes": ["Band gap with the coupling: 1.88 eV, indirect, from a point near k = (0.02, 0.02, 0) to a point near k = (0.08, 0, −0.29), against 1.94 eV without it. At the valence edge's k-point the direct gap is only 16 meV wider. Here k is in the reciprocal axes of the conventional cell.", "Without the coupling, neither edge is a threefold level that lies clear of the other bands, so no split-off energy is given.", "Spins at the valence edge: the band's two branches lie 3.9 meV apart. The edge lies 0.020 Å⁻¹ from Γ, where time reversal makes them meet, and under 1 meV higher than the band there. Near Γ they part by 2αk, with a linear coefficient α of 0.11 eV Å roughly across [2 0 −3] and next to nothing along it. The spins circle round the point at right angles to k, in Rashba's pattern. Their component along any one axis makes up at most 52% of their squared length, with each direction of k weighted by its splitting squared. Rashba's pattern makes up 100% of the spins' squared length, with the same weights.", "Spins at the conduction edge: the band's two branches lie 10 meV apart. The edge lies 0.138 Å⁻¹ from the zone-boundary point k = (0, 0, 0.5), where time reversal makes them meet, and 77 meV lower than the band there. That is more than the splitting, so the edge has been moved by something else, and no linear coefficient describes it."]}, "run_times": {"this_calculation": ["r²SCAN single point (22 atoms, 18 k-points): 24 s on 4 vCPUs (AMD EPYC).", "r²SCAN single point (22 atoms, 75 k-points): 55 s on 16 vCPUs (Intel Xeon).", "r²SCAN single point with band energies (22 atoms, 18 k-points, bands at 45 k-points): 25 s on 16 vCPUs (Intel Xeon).", "r²SCAN single point with band energies (22 atoms, 18 k-points, bands at 5 k-points): 29 s on 4 vCPUs (AMD EPYC).", "r²SCAN+SOC single point with band energies (22 atoms, 18 k-points, with a search for the band edges over many further k-points): 5.7 min on 16 vCPUs (AMD EPYC).", "Together these used 1.9 vCPU-hours."]}}